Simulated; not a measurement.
{"formula": "Zr2Mn3Si", "space_group": "P6_3/mmc", "property": "magnetic ground state among collinear orders", "method": {"name": "r²SCAN", "program": "dft", "known_error": "On metals of V to Ni other than oxides and halides in our tests, it told rightly whether a magnet has a net moment or is an antiferromagnet in 82 of 96, made strong magnets' net moments 14% too large on average, and gave moments to 13 of 22 that have no magnetic order. Its competing phases and elements may have used any of our builds. Put on one zero, their energies agreed within 0.13 meV per atom in nine of ten, but about one magnetic run in fifty ended in another state."}, "notes": ["The moments are spins alone, and a site's is that within a sphere whose radius is about 0.4 of its atom's shortest bond.", "Plain r²SCAN's moments in the antiferromagnetic metals that we tested were about right where the measured ones are large, but 1 to 2 μB too high where those are about 2 μB or less. Plain r²SCAN also gives moments, small or large, to many metals that have no magnetic order.", "r²SCAN's large moments on Mn made several metals' volumes over 5% too large in our tests."], "caution": "Some of these results are doubtful; see the notes after them.", "values": {"magnetic_order": "antiferromagnetic", "kind_of_order_is_decided_in_this_method": false, "net_moment_μB_per_formula_unit": 0.0, "site_moments_μB": {"Zr": [0.43, -0.43], "Mn": [3.25, -3.25, 3.17, -3.17]}, "list_of_orders": [{"order": "the ground state's order (spins opposed in none of the Mn–Mn pairs at 2.58 Å, 2/3 at 2.66 Å and 1/3 at 4.41 Å)", "energy_meV_per_magnetic_atom": -37}, {"order": "spins opposed in none of the Mn–Mn pairs at 2.58 Å, 2/3 at 2.66 Å and 2/3 at 4.41 Å", "energy_meV_per_magnetic_atom": -29}, {"order": "spins opposed in 1/3 of the Mn–Mn pairs at 2.58 Å, 1/3 at 2.66 Å and 1/3 at 4.41 Å", "energy_meV_per_magnetic_atom": -0.2}, {"order": "parallel spins on Mn with Zr opposed", "energy_meV_per_magnetic_atom": 0}]}, "structure": {"cell": {"a": 5.235, "c": 8.217}, "sites": [["Zr", "4f", "1/3", "2/3", 0.055], ["Mn", "6h", 0.8309, 0.6618, 0.25], ["Si", "2a", 0, 0, 0]], "relaxed_in": "r²SCAN", "starting_structure": "a calculated one from the Open Quantum Materials Database"}, "ground_state": {"method": "r²SCAN", "program": "dft", "energy_above_hull_meV_per_atom": 68}, "notes_on_the_results": {"notes": ["By their coarse meshes of k-points, the list's energies can be several meV off.", "The magnetic order is undecided, since the lowest states are too close to rank with confidence. One of them has a net moment of 1.4 μB per formula unit, and the values are for another. Spins are parallel out to 2.58 Å, and opposed in 2/3 of the Mn–Mn pairs at 2.66 Å.", "This is the lowest state found from 14 collinear starts. The list's distances and energies, per Mn, are from rougher runs with fewer k-points, on the structure relaxed from parallel spins. With the two compared states relaxed and with the full k-points, this state lies 46 meV per Mn below the state whose large Mn spins are parallel. The list leaves out further states, from +4.3 up.", "In its magnetic order, a distortion strains the crystal by up to 0.5% and shifts atoms by up to 0.04 Å, which is averaged out in the structure that is given."]}}